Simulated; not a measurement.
{"formula": "FeTe3O7Cl", "space_group": "P2_1/c", "property": "band gap and magnetic moments under pressure", "method": {"name": "r²SCAN+U+rVV10 (U = 2.5 eV on Fe), from cells of slightly less and more volume with the shape and atoms relaxed, at 0 K", "program": "dft", "known_error": "In our tests of r²SCAN on nine mostly stiff crystals without moments, the gap's dE/d ln V was on average 1.0 eV from the measured one and its dE/dP 7 meV per GPa, though a soft crystal's error per GPa can be many times that, and those tests say nothing of a magnet's slopes."}, "notes": ["The slopes leave out spin–orbit coupling, which can change them.", "The remaining notes are on the crystal's structure and ground state.", "In our tests on oxides, the gap in r²SCAN with a U missed measured ones by 0.5 eV on average, and was about as often too wide as too narrow.", "r²SCAN+U+rVV10 can choose the wrong magnetic order, or give one to a crystal that really has none."], "caution": "Some of these results are doubtful; see the notes after them.", "structure": {"cell": {"a": 10.734, "b": 7.35, "c": 10.841, "beta": 110.93}, "sites": [["Fe", "4e", 0.1182, 0.13, 0.0902], ["Te", "4e", 0.1019, 0.0059, 0.767], ["Te", "4e", 0.2441, 0.0258, 0.4362], ["Te", "4e", 0.3839, 0.602, 0.5836], ["Cl", "4e", 0.4924, 0.2164, 0.6212], ["O", "4e", 0.0426, 0.0051, 0.9126], ["O", "4e", 0.0913, 0.6096, 0.8348], ["O", "4e", 0.1352, 0.2404, 0.2651], ["O", "4e", 0.1509, 0.1404, 0.5316], ["O", "4e", 0.2748, 0.5016, 0.6673], ["O", "4e", 0.2895, 0.5074, 0.412], ["O", "4e", 0.2906, 0.6703, 0.0678]], "relaxed_in": "r²SCAN+U+rVV10 (U = 2.5 eV on Fe)", "starting_structure": "a calculated one from the Materials Project"}, "values": {"gap_slope_with_pressure_meV_per_GPa": null, "gap_slope_with_log_volume_eV": null, "least_direct_gap_slope_with_log_volume_eV": null, "log_moment_slope_with_log_volume": 0.03, "hydrostatic_bulk_modulus_GPa": 38.0}, "ground_state": {"method": "r²SCAN+U+rVV10", "program": "dft", "energy_above_hull_meV_per_atom": 10, "band_gap_eV": 2.55, "band_gap_with_spin_orbit_eV": 2.53, "magnetic_order": "antiferromagnetic"}, "notes_on_the_results": {"notes": ["With 2% less and more volume (steps of 0.02 in ln V), and the shape and atoms relaxed, in the same magnetic order, the pressure changes by +0.81 and −0.71 GPa, which is a bulk modulus of 38.0 GPa. Each 1% of volume changes a by 0.57%, b by 0.16% and c by 0.30%, and the angles too.", "The r²SCAN+U+rVV10 gap changes by +12 meV when squeezed and by −26 meV when stretched. Those make no single slope. The squeezed side alone gives a dE/d ln V of −0.62 eV and the stretched side −1.28, and neither counts as a result.", "The least direct gap changes by +13 meV when squeezed and by −29 meV when stretched. Those make no single slope. The squeezed side alone gives a dE/d ln V of −0.65 eV and the stretched side −1.46, and neither counts as a result.", "The integral of the spin density's size, which is 0.41 μB per atom, changes by −0.06% when squeezed and by +0.06% when stretched, so d ln m/d ln V is 0.03."]}, "run_times": {"this_property": ["r²SCAN+U+rVV10 relaxation in a fixed cell, 9 runs (48 atoms, 48 k-points, spin-polarised): from 1.7 min (4 steps) to 10 min (8 steps) on 16 vCPUs, summing to 56 min.", "r²SCAN+U+rVV10 single point with band energies, 3 runs (48 atoms, 48 k-points, spin-polarised): from 2.8 min to 3.4 min (both of those: bands at 34 k-points) on 16 vCPUs (Intel Xeon), summing to 9.2 min.", "Together these used 17 vCPU-hours."]}}